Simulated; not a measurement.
{"formula": "Cr2TiO8", "space_group": "C2/c", "property": "effective masses", "method": {"name": "r²SCAN+rVV10 without spin–orbit coupling or phonons, as the bare bands' conductivity masses, averaged over each edge's carriers at 300 K", "program": "The DFT code and BoltzTraP2 26.3.1"}, "notes": ["A carrier's mass is the harmonic mean over directions.", "The distance to the next band is the least at one k-point, among the states within 0.1 eV of the edge.", "Coordinates of k are in the reciprocal axes of the conventional cell.", "The remaining notes are on the crystal's structure and ground state.", "In a chromate or an alkali metal's vanadate, the gap in r²SCAN+rVV10 can be too wide, as four were by 15 to 23% in our tests."], "caution": "Some of these results are doubtful; see the notes after them.", "structure": {"cell": {"a": 13.243, "b": 6.523, "c": 9.57, "beta": 133.04}, "sites": [["Cr", "8f", 0.0881, 0.2486, 0.0346], ["Ti", "4e", 0, 1.02, 0.25], ["O", "8f", 0.0647, 0.2306, 0.6801], ["O", "8f", 0.0809, 0.2025, 0.2037], ["O", "8f", 0.1614, 0.056, 1.0136], ["O", "8f", 0.1547, 0.4627, 0.067]], "relaxed_in": "r²SCAN+rVV10", "starting_structure": "a calculated one from the Alexandria database"}, "values": {"electron_mass_mₑ": 5.6, "electron_masses_by_direction_mₑ": {"at 7° from the normal to the ab plane": 3.5, "at 7° from a": 6.6, "along b": 11}, "electron_density_of_states_mass_mₑ": 8.3, "effective_density_of_conduction_states_at_300_K_per_cm3": 6e+20, "conduction_bottom_at": "near k = (1, 0.21, 0)", "distance_to_the_next_conduction_band_eV": 0.1, "hole_mass_mₑ": 14, "hole_masses_by_direction_mₑ": {"along b": 11, "at 6° from c": 12, "at 6° from the normal to the bc plane": 22}, "hole_density_of_states_mass_mₑ": 22, "effective_density_of_valence_states_at_300_K_per_cm3": 2.7e+21, "valence_top_at": "near k = (0.46, 0.42, −0.29)", "distance_to_the_next_valence_band_eV": 0.0}, "ground_state": {"method": "r²SCAN+rVV10", "program": "dft", "energy_above_hull_meV_per_atom": 92, "magnetic_order": "none"}, "notes_on_the_results": {"on_the_method": {"known_error": "We have no test on bands as narrow as its electrons' and holes', whose masses depend strongly on the functional, and whose real carriers often hop as small polarons."}}, "run_times": {"this_property": ["r²SCAN+rVV10 single point with band energies, 5 runs (22 atoms, 36 k-points): from 9 s (bands at 58 k-points) to 31 s (bands at 320 k-points) on 16 vCPUs (AMD EPYC), summing to 1.9 min.", "r²SCAN+rVV10 single point with band energies (22 atoms, 36 k-points, bands at 2 k-points): 12 s on 4 vCPUs (AMD EPYC).", "BoltzTraP2, band interpolation and Boltzmann transport (22 atoms, 12 bands, 570 irreducible k-points): 12 s on 4 vCPUs (AMD EPYC).", "Together these used 31 vCPU-minutes."]}}